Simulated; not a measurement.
{"formula": "HgAs2", "space_group": "C2/m", "property": "optical response and colour of a metal", "method": {"name": "r²SCAN+rVV10", "program": "dft", "known_error": "In our tests on 21 metals, its reflectance near 633 nm missed the measured one by 4 percentage points in the median, but by 19 to 28 in copper, TiN and AuAl₂, and in an earlier test by 38 in VN."}, "notes": ["The spectrum is that of independent particles, without local fields or spin–orbit coupling. The free electrons' damping isn't calculated, but taken as 0.1 eV. The transitions between bands are smeared by 0.1 eV, and their lifetimes, which would smooth peaks and dips, are left out.", "A reflectance is a flat surface's at normal incidence, and the colour is that of its mirror reflection in daylight. They and ε are means over polarisations. The film is free-standing and has that mean ε, and the sunlight is AM1.5G. The sphere is far smaller than the wavelength, and a value for a range is a mean over photon energy.", "Local fields would change ε most for light polarised perpendicular to its layers.", "The lowest plasmon is taken as the first energy at which ε₁ rises through zero with an ε₂ under 2, or under 5 if that zero is sharp. The strongest peak of energy loss can lie far higher. Over 8 eV ε₁ often grazes zero, so the plasmon can be many eV wide, and another zero could have counted. Its energy hasn't been tested against measurement."], "values": {"unscreened_plasma_energy_of_free_electrons_eV": 2.43, "least_unscreened_plasma_energy_over_polarisations_eV": 1.86, "polarisation_of_plasmon_and_onset": "in the direction in which the crystal conducts best", "lowest_plasmon_eV": 15.28, "interband_onset_eV": null, "reflectance_percent": {"450 nm": 52, "550 nm": 50, "633 nm": 49, "650 nm": 49}, "permittivity_at_633_nm": {"ε1": 13, "ε2": 22}, "interband_ε2": {"0.5 eV": 7.0, "0.75 eV": 12, "1 eV": 16, "1.25 eV": 16, "1.5 eV": 18, "2 eV": 21, "3 eV": 18, "5 eV": 9.4}, "colour_CIELAB": {"L*": 76, "a*": 0, "b*": -2, "C*": 2}, "sunlight_absorbed_by_an_opaque_piece_percent": 52, "daylight_through_a_10_nm_film_percent": 22, "width_of_hyperbolic_range_eV": 0.0, "absorption_of_a_small_sphere_in_water_um2_per_um3": {"400 to 700 nm": 8.3, "700 to 1350 nm": 2.7}, "mean_interband_ε2_from_800_to_2500_nm": 14}, "structure": {"cell": {"a": 8.097, "b": 3.63, "c": 10.056, "beta": 102.35}, "sites": [["Hg", "4i", 0.1453, 0, 0.0956], ["As", "4i", 0.1367, 0, 0.5847], ["As", "4i", 0.435, 0, 0.2709]], "relaxed_in": "r²SCAN+rVV10", "starting_structure": "a calculated one from the Alexandria database"}, "ground_state": {"method": "r²SCAN+rVV10", "program": "dft", "energy_above_hull_meV_per_atom": 18, "magnetic_order": "none"}, "notes_on_the_results": {"notes": ["The free electrons' plasma energy is 2.43 eV (3.2 at 39° from c, 1.9 at 26° from a and 1.9 along b). The plasmon is given for light polarised in the direction in which the crystal conducts best. That polarisation's ε₁ first rises through zero at 0.45 eV, but with an ε₂ of 19 that is too damped to count as a plasmon. The lowest zero that is sharp, or has little loss, is the plasmon at 15.28 eV.", "Up to 8 eV, the mean ε₂ of the transitions between bands has a local peak of 21 at 2.0 eV. For light polarised in the direction in which the crystal conducts best, the ε₂ of the transitions between bands is already over 1 at 0.3 eV, the lowest energy that is looked at, so no onset is given. A clear window, in which it stays under 1 just above the plasmon, is looked for only where the plasmon lies under 5 eV.", "At 633 nm, by axis, ε is 5.8 + 35i at 26° from c, 14 + 18i at 14° from a and 19 + 12i along b. Depending on the polarisation, the reflectance runs from 43 to 61%, a contrast of 18 points.", "The absorption of a small sphere of it in water has no strong, clear peak between 0.5 and 5 eV, but rises to 58 μm² per μm³ by 5 eV. The sphere's plasmon needs ε₁ near −3.5 and a small ε₂.", "From 2.12 eV to 3.91 eV, ε₁ is negative for one polarisation and positive for another, and that is the widest of several such stretches. But to count as hyperbolic it has to be larger in size than ε₂ in both, and no such range is 0.05 eV wide. Within that stretch it comes nearest at 3.26 eV, where ε is −8.7 + 16i at 46° from c and 9.1 + 17i at 33° from a."]}, "run_times": {"this_property": ["r²SCAN+rVV10 single point with independent-particle optics (6 atoms, 480 k-points, 41 empty bands): 4.8 min on 16 vCPUs (AMD EPYC)."]}}